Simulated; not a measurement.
{"formula": "SrCaNF", "space_group": "R3m", "property": "point defect", "of": {"defect": "Sr vacancy"}, "method": {"name": "r²SCAN supercell at one k-point, searched from several starting structures in PBEsol, corrected for its size, and set against HSE06's band edges", "program": "VASP 6.6.1, with our DFT code for the band edges and the permittivity, and pydefect 0.10.1 for the correction", "known_error": "This sort of defect wasn't checked systematically, but donors' levels deeper than 0.1 eV were 0.4 eV from measured ones on average, and anion vacancies' 0.6 eV, and localised holes were up to 0.8 eV too deep; formation energies were 0.5 eV off for Schottky and Frenkel pairs, nearly all in halides, and a like calculation of neutral oxygen vacancies was 0.8 eV off."}, "notes": ["Charges from +4 to −2 were calculated, in a supercell of 48 atoms whose images lie 9.6 Å apart. There, at one mean-value k-point, away from Γ, VASP relaxed 36 defect structures with PBEsol, and then, with r²SCAN, the best at each charge that the defect held. A relaxation stops, often at its first step in the second functional, once it is predicted to gain under 4 meV more in the first or 8 meV in the second, and that gain is counted. One that runs out of steps may have up to 50 meV left. The size correction (after Kumagai and Oba) uses a static permittivity of 12 to 22 by axis.", "At a charge of 0 or above, the vacancy's holes can bond the anions around it in many ways. So further starting structures brought those anions together, or moved one towards the empty site. The most promising new structures, if any, were also relaxed in r²SCAN, and count where it finds them clearly lower. A still lower one isn't ruled out.", "The remaining notes are on the crystal's structure and ground state.", "The gap in r²SCAN is typically 20 to 30% too narrow, by our tests."], "caution": "Some of these results are doubtful; see the notes after them.", "values": {"host_band_gap_eV": 2.85, "stable_charges": null, "transition_levels": [{"charges": "+4/+3", "above_valence_band_eV": 0.85, "below_conduction_band_eV": 2.0}, {"charges": "+3/+2", "above_valence_band_eV": null, "below_conduction_band_eV": null}, {"charges": "+2/+1", "above_valence_band_eV": null, "below_conduction_band_eV": null}, {"charges": "+1/-1", "above_valence_band_eV": 1.15, "below_conduction_band_eV": 1.7}, {"charges": "-1/-2", "above_valence_band_eV": 1.18, "below_conduction_band_eV": 1.67, "kind": "hole localised at the defect"}], "formation_energy_with_fermi_level_at_valence_band_top_eV": {"+4": -0.65, "+3": 0.2, "+2": null, "+1": 1.99, "0": 3.89, "-1": 4.3, "-2": 5.48}, "formation_energy_with_fermi_level_in_mid_gap_eV": 2.63, "growth_for_these_energies": {"favours_the_defect": "most", "chemical_potentials_from_elements_at_0_K_eV": {"Sr": -0.6}, "in_equilibrium_with": ["the phases into which the crystal would decompose, in its place", "N₂ gas at 1000 K and 1 bar", "solid Sr₂NF (structure by analogy)", "solid SrF₂ from the Materials Project"]}, "opposite_growth": {"chemical_potentials_from_elements_at_0_K_eV": {"Sr": -0.24}, "in_equilibrium_with": ["the phases into which the crystal would decompose, in its place", "solid Sr₂NF (structure by analogy)", "solid SrF₂ from the Materials Project", "solid Sr₂N from the Materials Project"], "adds_to_formation_energy_eV": 0.36}, "unpaired_electrons": {"+4": 0, "+3": 1, "+1": 1, "-1": 1, "-2": 0}, "capture_of_a_carrier": {"charge_before": -1, "captures": "electron", "zero_phonon_line_eV": 1.67, "relaxation_energy_eV": 0.66, "mean_phonon_energy_meV": 40, "huang_rhys_factor": 16.3, "classical_barrier_to_nonradiative_capture_eV": 0.39, "emission_peak_if_radiative_eV": 1.01, "emission_width_at_300_K_eV": 0.47}}, "structure": {"cell": {"a": 3.644, "c": 17.791}, "sites": [["Sr", "3a", 0, 0, 0], ["Ca", "3a", 0, 0, 0.4805], ["N", "3a", 0, 0, 0.7462], ["F", "3a", 0, 0, 0.2378]], "relaxed_in": "r²SCAN", "starting_structure": "a calculated one from the Open Quantum Materials Database"}, "ground_state": {"method": "r²SCAN", "program": "our DFT code", "energy_above_hull_meV_per_atom": 21, "magnetic_order": "none"}, "notes_on_the_results": {"notes": ["Aligned by the mean electrostatic potential, HSE06's valence-band top lies 0.52 eV below r²SCAN's, and its conduction-band bottom 0.12 eV above r²SCAN's, whose gap is 2.21 eV with the supercell's settings. Unless it is said below, a deep level stays put while those edges move, so its depth changes by that edge's shift.", "The level (+2/+1) isn't given: a further electron may well be held like the one before it, but this method can't show how deeply. Whatever that state's energy, the charges +3 and +1 cross 0.90 eV above the valence-band top and 1.95 eV below the conduction-band bottom. The charge of +1 may not be stable at all, since the state at a charge of +2 may lie lower. The level (+1/−1) takes more than one electron at once (negative U), and there the charge 0 lies 0.74 eV higher. At the level (−1/−2) the hole is localised on a single N (one with 3 Ca and 2 Sr neighbours). Its energy is taken from the orbital that it empties, in the distorted cell with that orbital filled, since r²SCAN would spread it out, and moves with the valence-band top from r²SCAN to HSE06.", "At a charge of −2, its 3 nearest N (at first 2.54 Å away) move about 0.25 Å outwards, and its 3 nearest F (at first 2.70 Å away) move about 0.25 Å outwards. At a charge of +1, with one unpaired electron and 76% of the atoms' spin on two N, one N atom nearby moves 3.0 Å, into the empty site, and then has 1 N at 1.28 Å. At a charge of +3, with one unpaired electron and 72% of the atoms' spin on three Ca, two Sr and one N, one N atom nearby moves 2.4 Å, into the empty site, and then has 2 N at 1.33 Å. At a charge of +4, one N atom nearby moves 2.2 Å, and then has 2 N at 1.32 Å. At a charge of −1 the defect has the localised hole. 62% of its orbital is on one N, with 11% on one Ca and 8% on another N nearby. The first N's 3 bonds to Ca, of 2.27 to 2.35 Å, lengthen by between 0.03 and 0.08 Å, and its 2 bonds to Sr, of 2.50 Å, lengthen by 0.09 Å.", "These energies put the crystal 21 meV per atom above its competing phases of other formulas, which is within the functional's error, so it is taken as level with them, which narrows the chemical potentials' range or fixes them.", "At a charge of −1 the defect can capture an electron from the conduction-band bottom, which frees 1.67 eV. The atoms then move, by 2.0 amu^½ Å in mass-weighted distance, and give 0.66 eV to phonons, so the emission peaks at 1.01 eV. Of that relaxation, 0.35 eV is the correction for the cell's size, mostly for the ions' polarisation beyond it. The motion and its forces are only those within the cell. By the forces that set off that motion, the phonons' mean energy is 40 meV, and so the Huang–Rhys factor is 16. That makes the band 0.38 eV wide at half its height in the cold, and 0.47 eV at 300 K. The two states' parabolas cross 0.39 eV up, which is the classical barrier to capture without light. Any error in HSE06's gap passes into these energies. Stiff modes rule the phonons' mean energy, so the Huang–Rhys factor is a lower bound. In our tests in GaN, this method's emission peaks were 0.15 to 0.9 eV too low.", "These further numbers aren't settled. A state at a charge of +2 isn't counted, since this method can't put a further, loosely held hole on the same footing as the trapped first one. If it is counted, then by r²SCAN's own states, at +4, +3, +2, +1, 0, −1 and −2, without the trapped one, the metastable (+3/+2) lies 1.00 eV above the valence-band top.", "There is only a bound on the energy at a charge of +2, so the levels on either side aren't settled. By this method a hole also traps itself in the perfect crystal, by 0.49 eV, so no more than the rest of its depth binds it to the defect.", "These numbers aren't settled, and are only for information. The charges that came out stable are +4, +3, +1, −1 and −2. With the Fermi level at the valence-band top, the formation energy came out at 2.89 eV or less at a charge of +2. A bound isn't a run's energy, but that of the next charge with a weakly bound carrier added. Counted from the valence-band top, the runs put the level (+3/+1) at 0.90 eV.", "F₂ and N₂ are taken as no richer than at 1000 K and 1 bar, and all else is at 0 K. With the Fermi level less than 0.16 eV above the valence-band top, or less than 0.11 eV below the conduction-band bottom, its energy is below zero, so it would form until it had pushed the Fermi level back.", "Only the nearest neighbours are listed, so longer bonds may be left out. HSE06 often makes so wide a gap too narrow, by a few tenths of an eV or, in the widest, by over 2 eV, so levels may lie further from one edge or both than is given, and one just inside the true gap may be missed. The edges' error also passes into the formation energies of charged states, and of those with a shallow or localised carrier."]}, "run_times": {"this_property": ["Our DFT code, r²SCAN single point (4 atoms, 196 k-points): 6 s on 4 vCPUs (Intel Xeon).", "Our DFT code, HSE06 single point with band energies (4 atoms, 196 k-points, bands at 2 k-points): 16 s on 16 vCPUs (AMD EPYC).", "Our DFT code, r²SCAN single point with band energies (4 atoms, 256 k-points, bands at 4 k-points): 6 s on 4 vCPUs (Intel Xeon).", "Our DFT code, r²SCAN DFPT Γ-point phonons, permittivity and Born charges with their ground state (4 atoms, 242 k-points, further k-points of its own for the field's response): 27 s on 4 vCPUs (Intel Xeon).", "pydefect, finite-size charge corrections, 46 runs: 1 to 3 s each on 4 vCPUs, summing to 1.7 min.", "Its runs, timed or not, include those on the perfect crystal, and any on an element, but not those behind its hull of competing phases."]}}